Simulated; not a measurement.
{"formula": "Sc3Co2In", "space_group": "P4/mmm", "property": "magnetic moments under pressure", "method": {"name": "r²SCAN, from cells of slightly less and more volume with the shape and atoms relaxed, at 0 K", "program": "dft", "known_error": "In our tests of r²SCAN on three strongly magnetic metals, the net moment's fall with pressure was within 12% of the measured one in two of them, but three times too small in YFe₂, and in 29 crystals whose d ln m/d ln V was 1 or more, another meta-GGA found no magnetic order in half, and typically differed by a factor of two in the rest."}, "notes": ["The remaining notes are on the crystal's structure and ground state.", "r²SCAN can give a metal moments that are too large, or that the real one lacks, and can choose the wrong order."], "structure": {"cell": {"a": 3.228, "c": 10.332}, "sites": [["Sc", "1a", 0, 0, 0], ["Sc", "2g", 0, 0, 0.2959], ["Co", "2h", 0.5, 0.5, 0.1569], ["In", "1d", 0.5, 0.5, 0.5]], "relaxed_in": "r²SCAN", "starting_structure": "a calculated one from the Open Quantum Materials Database"}, "values": {"log_moment_slope_with_log_volume": 1.16, "hydrostatic_bulk_modulus_GPa": 89.1}, "ground_state": {"method": "r²SCAN", "program": "dft", "energy_above_hull_meV_per_atom": 0, "magnetic_order": "ferromagnetic"}, "notes_on_the_results": {"notes": ["With 2% less and more volume (steps of 0.02 in ln V), and the shape and atoms relaxed, in the same magnetic order, the pressure changes by +1.85 and −1.71 GPa, which is a bulk modulus of 89.1 GPa. Each 1% of volume changes a by 0.33% and c by 0.34%.", "The integral of the spin density's size, which is 0.76 μB per atom, changes by −2.35% when squeezed and by +2.29% when stretched, so d ln m/d ln V is 1.16. The net moment changes by −0.026 and +0.023 μB per formula unit."]}, "run_times": {"this_property": ["r²SCAN relaxation in a fixed cell, 5 runs (6 atoms, 864 k-points, spin-polarised): from 11 s to 18 s (both of those: 3 steps) on 16 vCPUs (AMD EPYC), summing to 71 s."]}}